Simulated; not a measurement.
{"formula": "Ba2MnIrO6", "space_group": "Fm-3m", "property": "refractive index and optical absorption", "method": {"name": "r²SCAN+U by independent particles, moved to HSE06's gap, without excitons, local fields, phonons or spin–orbit coupling", "program": "dft", "known_error": "In our test on PbTe, whose gap spin–orbit coupling nearly closes, this method falsely made it a solar cell of 28% efficiency."}, "notes": ["Those differ slightly, which adds to the error of any difference between the runs, and can by itself fail a check.", "Spin–orbit coupling, which is left out, may change the gap and this spectrum.", "The onsets share the error of HSE06's gap. In our tests on 44 magnetic insulators of 3d metals, HSE06 missed the measured gap, mostly an edge of absorption, by 0.7 eV on average, and was usually too wide.", "The remaining notes are on the crystal's structure and ground state.", "With spin–orbit coupling a gap in r²SCAN+U is usually too narrow, so it needn't be nearer the real one than the gap without.", "The magnetic orders were compared without spin–orbit coupling, which is strong on Ir, and can change which is lowest.", "r²SCAN+U can choose the wrong magnetic order, or give one to a crystal that really has none."], "caution": "Some of these results are doubtful; see the notes after them.", "structure": {"cell": {"a": 8.161}, "sites": [["Ba", "8c", 0.25, 0.25, 0.25], ["Mn", "4a", 0, 0, 0], ["Ir", "4b", 0.5, 0.5, 0.5], ["O", "24e", 0.2622, 0, 0]], "relaxed_in": "r²SCAN+U (U = 1.7 eV on Mn)", "starting_structure": "a calculated one from the Alexandria database"}, "values": {"refractive_index_at_long_wavelengths": 2.73, "electronic_permittivity": 7.48, "refractive_index_at_589_nm": 2.85, "abbe_number": null, "onset_of_direct_absorption_at_1_per_μm_eV": 0.91, "onset_above_band_gap_eV": 0.09, "onset_of_direct_absorption_at_10_per_μm_eV": 2.48, "direct_absorption_at_589_nm_per_μm": 2.1, "efficiency_of_an_ideal_solar_cell_0.5_μm_thick_by_direct_absorption_percent": 24.8}, "ground_state": {"method": "r²SCAN+U", "program": "dft", "energy_above_hull_meV_per_atom": 21, "magnetic_order": "ferrimagnetic"}, "notes_on_the_results": {"notes": ["Spin–orbit coupling takes much of r²SCAN+U's gap, so this spectrum, which lacks it, may be far from the real one.", "Every transition is moved up by 0.71 eV, which makes the least direct gap 0.91 eV, as in HSE06. The band gap in HSE06 is 0.82 eV, and without phonons nothing is absorbed between the two.", "The transition across r²SCAN+U's least direct gap, at L, is weak: its Kane energy 2|p|²/m is 0.13 eV, as a mean over polarisations. That is summed over the 2 transitions within about 0.03 eV of the lowest. The first transition at that point whose mean Kane energy is 1 eV or more lies 1.84 eV higher.", "Up to 8 eV, the mean ε₂, smoothed, has 5 peaks, of which the lowest in energy and the most prominent are 4.0 at 1.1 eV, 7.8 at 3.5 eV, 4.9 at 4.8 eV and 3.3 at 6.3 eV.", "Light of 589 nm lies above the direct gap, so the index there is the real part of a complex one, which we haven't tested and which can change fast with the wavelength. The index rises by 1.0099 from 656 to 486 nm, for an Abbe number of 1.8, which doesn't count, since the crystal absorbs at or near those wavelengths.", "Sunlight (AM1.5G) offers 53.2 mA/cm² above the band gap of 0.82 eV, of which a film 500 nm thick on a mirror, with no reflection at its front, absorbs 50.3 by direct transitions. With only the radiative loss of a perfect absorber with that gap, a film's efficiency would be 24.8%. That is as uncertain as the absorption near the edge.", "The shift exceeds the gap that it corrects, so the strength of the absorption near the edge is uncertain. Where that absorption is strong, the index is uncertain too, even at long wavelengths. In a magnet one shift for all transitions is crude, and those within an ion's own shell, which colour many such crystals, are missing. If p, d or f levels of Ir form a band edge, spin–orbit coupling mixes them, which can brighten a weak or forbidden transition, though not one that parity forbids.", "HSE06 can hold up moments and open a false gap in a compound of a 4d or 5d metal that is really a metal, as many ruthenates and molybdates are.", "The remaining notes are on the crystal's structure and ground state.", "The crystal has moments on Ir, which has no U, and in our tests on such compounds so narrow a gap in r²SCAN+U was typically a seventh of HSE06's."]}, "run_times": {"this_property": ["HSE06 single point (10 atoms, 4×4×4 k-mesh, spin-polarised): 16 s on 16 vCPUs (AMD EPYC).", "PBEsol+U single point, 6 runs (10 atoms, 16 k-points, spin-polarised): 6 to 7 s each on 4 vCPUs (AMD EPYC), summing to 40 s.", "PBEsol+U search for the lowest filling of the orbitals (10 atoms, 16 k-points, spin-polarised, light settings): 5 s on 4 vCPUs (AMD EPYC).", "HSE06 single point (10 atoms, 4×4×4 k-mesh, spin-polarised): 25 s on 16 vCPUs (AMD EPYC).", "HSE06 single point with band energies (10 atoms, 4×4×4 k-mesh, bands at 3 k-points, spin-polarised): 20 s on 16 vCPUs (AMD EPYC).", "r²SCAN+U single point with independent-particle optics, 2 runs (10 atoms, 8×8×8 k-mesh, spin-polarised): 36 s (1 k-point for the optics, 33 empty bands) and 8.1 min (50 empty bands) on 4 vCPUs (AMD EPYC).", "Together these used 54 vCPU-minutes."]}}